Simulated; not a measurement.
{"formula": "Sr2MnPt4Si3", "space_group": "P-4m2", "property": "electric field gradients and quadrupole couplings", "method": {"name": "r²SCAN", "program": "dft", "known_error": "These runs use the DFT code's usual PAW data, as the ground state did."}, "notes": ["The gradients are for atoms at rest. Vzz is the tensor's principal value of largest size. A coupling is the size of eQVzz/h, for the isotope's tabulated quadrupole moment Q (Stone, IAEA, INDC(NDS)-0833, 2021). A site's number counts its element's sites in the structure's order.", "Spin–orbit coupling is left out, which can move the gradients at and beside Pt. In our tests it moved some heavy elements' by next to nothing, and Bi's in Bi₂Se₃ by over half.", "The gradients are those of the magnetic state, whose order, uneven filling of the orbitals or slight distortion can give a site a gradient or an asymmetry that the structure's symmetry forbids. Where it makes a site's atoms differ, the largest is given. An NQR line leaves out the hyperfine field of that order, which would split it.", "The remaining notes are on the crystal's structure and ground state.", "r²SCAN can give a metal moments that are too large, or that the real one lacks, and can choose the wrong order."], "caution": "Some of these results are doubtful; see the notes after them.", "structure": {"cell": {"a": 4.327, "c": 9.981}, "sites": [["Sr", "2g", 0, 0.5, 0.2504], ["Mn", "1a", 0, 0, 0], ["Pt", "1c", 0.5, 0.5, 0.5], ["Pt", "1d", 0, 0, 0.5], ["Pt", "2g", 0, 0.5, 0.8666], ["Si", "1b", 0.5, 0.5, 0], ["Si", "2g", 0, 0.5, 0.6232]], "relaxed_in": "r²SCAN", "starting_structure": "a calculated one from the Alexandria database"}, "values": {"sites": {"Sr": {"Vzz_1e21_V_per_m2": 2.29, "asymmetry": 0.43, "isotope": "87Sr", "quadrupole_coupling_size_MHz": 16.9, "highest_NQR_line_MHz": 2.77}, "Mn": {"Vzz_1e21_V_per_m2": 3.95, "asymmetry": 0.0, "isotope": "55Mn", "quadrupole_coupling_size_MHz": 31.5, "highest_NQR_line_MHz": 9.46}, "Pt1": {"Vzz_1e21_V_per_m2": 11.0, "asymmetry": 0.0, "Vzz_axis": "along c"}, "Pt2": {"Vzz_1e21_V_per_m2": 9.22, "asymmetry": 0.0, "Vzz_axis": "along c"}, "Pt3": {"Vzz_1e21_V_per_m2": 27.9, "asymmetry": 0.34, "Vzz_axis": "at right angles to c"}, "Si1": {"Vzz_1e21_V_per_m2": -0.84, "asymmetry": 0.0}, "Si2": {"Vzz_1e21_V_per_m2": -1.28, "asymmetry": 0.26}}}, "ground_state": {"method": "r²SCAN", "program": "dft", "energy_above_hull_meV_per_atom": 46, "magnetic_order": "antiferromagnetic"}, "notes_on_the_results": {"notes": ["At Pt1, a coarser mesh of k-points changes the gradient by 6%.", "By Löwdin's projections in the DFT code, Pt1's d orbitals hold 9.01 electrons, and dxy + dx²−y² − (dxz + dyz)/2 − dz² is −0.08, with z along the axis of Vzz; Pt2's d orbitals hold 9.01 electrons, and dxy + dx²−y² − (dxz + dyz)/2 − dz² is −0.05, with z along the axis of Vzz; Pt3's d orbitals hold 9.02 electrons, and dxy + dx²−y² − (dxz + dyz)/2 − dz² is −0.05, with z along the axis of Vzz. These counts move charge from anions to cations, so they compare only between sites with like neighbours, and to about 0.03 electron. A positive imbalance makes Vzz more positive, but uneven p orbitals, which aren't counted, often outweigh it.", "The gradient at Pt1, Pt2 and Pt3 is what is left of large parts that cancel.", "At Sr, Mn, Si1 and Si2, a coarser mesh of k-points may change the gradient by up to a quarter, or by 0.04 × 10²¹ V/m² where it is small.", "We haven't compared a gradient at Pt1, Pt2 and Pt3 with measurement, so the known error doesn't cover it."]}, "run_times": {"this_property": ["r²SCAN single point with electric field gradients (20 atoms, 512 k-points, spin-polarised): 3.2 min on 16 vCPUs (Intel Xeon).", "r²SCAN single point with electric field gradients on a coarser k-mesh as a check (20 atoms, 243 k-points, spin-polarised): 5.7 min on 4 vCPUs (Intel Xeon).", "r²SCAN single point (20 atoms, 243 k-points, spin-polarised): 2.2 min on 16 vCPUs (Intel Xeon).", "Together these used 1.8 vCPU-hours."]}}